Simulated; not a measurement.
{"title": "A matched pair for the selective deposition of Mo: Mo(NtBu)₂(NMe₂)₂, with butanal as the inhibitor, on TiN(100) and on SiO₂", "precursor": "Mo(NtBu)₂(NMe₂)₂ [bis(tert-butylimido)bis(dimethylamido)molybdenum]", "inhibitor": "butanal", "co-reactant": "H₂ [hydrogen]", "series": ["Selective deposition: each precursor, after butanal, on two surfaces. The first is bare TiN(100), and the second is amorphous SiO₂ with 4.1 OH per nm²", "Selective deposition: Mo(NtBu)₂(NMe₂)₂ [bis(tert-butylimido)bis(dimethylamido)molybdenum], after each inhibitor, on two surfaces. The first is bare TiN(100), and the second is amorphous SiO₂ with 4.1 OH per nm²"], "method": "Plane-wave PAW DFT, on periodic slabs. Learned potentials quenched any glass and proposed the poses and paths, and r²SCAN+rVV10 refined the lowest, so it gives the structures, bond lengths and charges. The other functionals' energies are single points on those structures, with hybrids only where the slab has a gap. A lower pose or path may exist, and only a few sorts of first reaction were searched. On a layer those were up to three sorts at what is left of the surface, and one attack on the inhibitor.", "known_errors": "Such calculations failed our test of whether they predict a measured selectivity. A kinetic rule, which we fixed beforehand, turned their energies into a call of growth on one surface, on the other, or with no selectivity. It was right for 22 of 50 published cases (44%), where always saying “no selectivity” is right for 25. Of the 25 selective cases it got 6 and had 3 backwards, and it called 9 of the other 25 selective. Where all the functionals agreed it was right for 19 of 38. On 24 further cases it got 11, as does that same guess. This tests the slabs, the energies and that rule together, and says nothing of any one energy's accuracy. The simpler comparisons of rates that are given here weren't tested themselves, and neither they nor the methods' agreement should be read as a forecast of whether or where a film grows. Each surface is one small, ideal patch, which is taken to stay as it is. A rate is that of the most reactive site that was found, however scarce, so a face with few such sites can seem as reactive as one with many. Steps, grain boundaries, dirt, later reactions, the precursor's decomposition in the gas and the growth of nuclei are left out, so a ratio of first steps' rates isn't a film's selectivity. This method's transition states missed our check against measurements: r²SCAN+rVV10 put 18 of 19, mostly of small molecules on silicon and metals, lower against the gas than experiments do, and was off by 0.38 eV on average (76% of their mean size, or 3.7 decades in a rate at 250 °C), and rev-vdW-DF2 by 0.30 eV (59%). A second check judged r²SCAN+rVV10's mean errors by pass marks that we fixed beforehand. Its measurements are mostly of small molecules, and its desorptions mostly of weakly bound ones, near 200 K. The 55 free-energy barriers to desorption from metals were 22% off, mostly too high, which passes, but is no better than guessing one value for all (rev-vdW-DF2 was 30% off, mostly too low, and misses). Without Au and Ag r²SCAN+rVV10's error is 32%, which would miss. The 31 on bare oxides and graphite were 18% off, which passes (rev-vdW-DF2 was 29% off, and misses). The 20 prefactors of desorption were 1.5 decades off, mostly too high, which only just passes, but is no better than guessing one value for all. The 16 free-energy barriers to a first reaction on metals were 26% off, mostly too low, which misses (rev-vdW-DF2 was 26% off, mostly too low, and misses). The 14 free-energy barriers to a layer's decomposition on metals were 51% off, mostly too high, which misses, and is no better than guessing one value for all (rev-vdW-DF2 was 50% off, and misses). The worst was four times too high, in a perfect layer that left its fragments no free site, and 3 more layers gave no value. The 10 chances that a precursor reacts at a collision were 4.2 decades off, too high in 8, which misses, and is no better than guessing one value for all (rev-vdW-DF2 was 4.0 decades off, too high in 8, and misses). About half of those references are our estimates from the dose that saturates a face, whereas the calculation is for its best site. The 12 chances that H₂ or CH₄ reacts at a collision with a metal were 1.6 decades off, too high in 12, which passes (rev-vdW-DF2 was 1.0 decades off, too high in 10, and passes). The 43 full layers' densities were 27% off, which misses. On metals the outcome was right for 42 of 43 molecules that react on heating, and 18 of 27 that leave whole, which misses. Another 5 of its slowest cases hadn't ended. No rate was checked for a precursor of Mo, Ru or Hf, on a native oxide, or for any precursor on a layer. The SiO₂ slab isn't in its lowest form. The values here count from the slab as it was prepared, unless they say otherwise.", "definitions": "Energies are electronic ones, in eV, with no zero-point term. A binding energy, a top and a reaction energy count from the surface and the molecule apart, and are negative where they lie lower. A reaction's top is its highest saddle, or what stands in for one, and its products may lie higher still. Its barrier is that top above the whole molecule's bound state, as it's given. No barrier was searched between that state and the gas or a path's start, so the desorption barrier is taken as the binding's size. A reaction's values are those of the site where its path was followed, and its product may lie lower at another. A table of the fastest reaction's rates takes each method's own fastest at each temperature. But on a layer each reaction's way in from the gas was followed too, and gives the top where it's the harder step. A layer's loss counts from the intact layer, with any co-reactant apart. It's that of one of the better-held molecules, so a weaker one may go sooner, and the last ones later. A method that has no value for it is given r²SCAN+rVV10's in the fates. Those and the uptakes are a freshly dosed layer's, before any co-reactant. A star marks what is bound to the surface, and ·H a molecule or ligand that has taken up a hydrogen.", "rates": {"about": "Rates are by transition-state theory, from each named method's energies on r²SCAN+rVV10's structures, with a value for each temperature. The spread is the range of the methods' logarithms. rev-vdW-DF2 and optB88-vdW are close kin, so their agreement shows little. Gases are ideal, with their translation, rigid rotation, symmetry number and spin. Calculated vibrations are r²SCAN+rVV10's harmonic ones, of the whole molecule and of the surface's light atoms that it engages. A small imaginary one counts as real, and any under 50 cm⁻¹ is raised to that. Estimated vibrations come from a rule of ours, which turns a gas's rigid motions into soft vibrations and is fitted to calculated ones, so their prefactors are only typical ones. On 919 calculated states, most of them outside that fit, it misses the free energy's thermal part by 12% on average (about 13-fold in a rate at 280 °C), and by far more with bulky ligands, so it's shifted to match a like calculated state where there is one. For a bulky precursor that is bonded or reacting on an insulator's layer, that shift instead comes from fits of ours to how tightly its structure is held, made on about 4,000 calculated states. With each face left out in turn, they miss those states' thermal part by 5% on average (about threefold in a rate at 250 °C). They're less sure in the most crowded states, and at a top that is no saddle. On a conductor's layer the same fits are used, and are less sure, since they were made on insulators. They're corrected there by half of their mean miss on the clean face, for that precursor or else for others. Every site is taken to cover 0.2 nm², to match the calculated one, to ignore its neighbours and to trap each molecule that strikes it while it's empty. Desorption follows from that by detailed balance. “At once” marks a constant over kT/h, about 10¹³ s⁻¹, where this theory fails and no spread is given. A reaction's rate is how fast an unreacted site is converted for good, if that were its only reaction. A product can fall back until its by-product leaves, or until a further step uses it up, which is assumed to take a second. Only the time that a site spends unreacted is counted, so a rate can exceed that step's. A reaction with no barrier, whose product lies below the bound molecule, is taken straight from the gas, with no wait as that molecule, so its rate is an upper limit. A layer's group that leaves as a molecule counts as lost only once it's in the gas. An H atom that splits off an arriving molecule on a metal is assumed not to return. The rate includes the wait for a molecule, so it can't exceed the collisions, and methods that all reach that limit may still differ on the barrier. Tunnelling, other conformers and a weakly bound molecule's free gliding are left out, so the spread isn't the whole error. These are single steps on an ideal face, and not rates of growth.", "celsius": [150, 250, 350], "pressures_Pa": {"precursor": 10, "inhibitor": 100, "co-reactant": 100}}, "surfaces": {"TiN(100)": {"is": "bare TiN(100)", "work_function_eV": {"r²SCAN+rVV10": 2.78}}, "SiO₂": {"is": "amorphous SiO₂ with 4.1 OH per nm²", "note": "This is one patch of 1.5 nm² of one glass, whose sites differ from each other and from other patches'. It has strained small rings, and hollows about 5 Å deep.", "slab's_band_edges_from_the_vacuum_eV": {"r²SCAN+rVV10": {"highest_filled": -8.15, "lowest_empty": -1.93}, "HSE06-D3(BJ)": {"highest_filled": -9.09, "lowest_empty": -1.75}}}}, "precursor_on_the_clean_surfaces": {"TiN(100)": {"cell": "1.78 nm², 160 atoms before the gas, 3×3 k-points and 510 eV", "whole_molecule": {"held_by": "4 bonds between its N and the face's Ti and 1 bond between its Mo and the face's N", "shortest_distances_Å": {"its N to the face's Ti": 1.93, "its Mo to the face's N": 2.06}, "its_most_stretched_bond": "Mo–N, by 16%", "bader_charge_of_the_bound_molecule_e": -1.49, "binding_energy_eV": {"r²SCAN+rVV10": -4.38, "rev-vdW-DF2": -3.51, "optB88-vdW": -3.94, "spread": "0.87 eV (20%)"}, "vibrations": "calculated", "desorption": {"log10_prefactor_per_second_at_250_C": 24.7, "log10_rate_constant_per_second": {"r²SCAN+rVV10": [-26.5, -16.7, -10.1], "rev-vdW-DF2": [-16.2, -8.3, -3.0], "optB88-vdW": [-21.3, -12.5, -6.5], "spread": [10.3, 8.4, 7.1]}}}, "fastest_reaction_by_r²SCAN+rVV10_at_250_C": {"equation": "Mo(NtBu)₂(NMe₂)₂ → Mo(NtBu)₂(NMe₂)* + NMe₂*", "doubts": ["Some of these results are doubtful; see the notes after them."], "sort": "scission of its Mo–NMe₂ bond", "lengths_at_its_top_Å": {"Mo–N, parting": 3.7}, "bader_charge_of_the_gas's_atoms_at_its_end_e": -1.53, "reaction_energy_eV": {"r²SCAN+rVV10": -4.17, "rev-vdW-DF2": -3.3, "optB88-vdW": -3.75, "spread": "0.87 eV (21%)"}, "vibrations": "calculated", "log10_prefactor_per_second_at_250_C": 13.6, "notes_on_the_results": {"doubts": ["By r²SCAN+rVV10 at 250 °C its product mostly falls back, so its rate rests on the assumed further step, and would be higher if that is quicker."]}}, "other_reactions": [{"equation": "Mo(NtBu)₂(NMe₂)₂ → C₁₂H₂₉MoN₄* + H*, by C–H scission, with the H going to the face's N", "doubts": ["Some of these results are doubtful; see the notes after them."], "r²SCAN+rVV10": {"reaction_energy_eV": -2.49}, "notes_on_the_results": {"doubts": ["At 250 °C its product mostly falls back.", "Its product is only a shoulder just past the saddle, and no settled form of it was found."]}}]}, "SiO₂": {"cell": "1.45 nm², 101 atoms before the gas, 1×1 k-points and 540 eV", "whole_molecule": {"held_by": "2 hydrogen bonds between its N and the face's H", "shortest_distances_Å": {"its N to the face's H": 1.77}, "bader_charge_of_the_bound_molecule_e": 0.15, "binding_energy_eV": {"r²SCAN+rVV10": -1.36, "rev-vdW-DF2": -1.24, "optB88-vdW": -1.6, "HSE06-D3(BJ)": -1.43, "ωB97M-V": -1.3, "spread": "0.36 eV (26%)"}, "vibrations": "calculated", "desorption": {"log10_prefactor_per_second_at_250_C": 21.2, "log10_rate_constant_per_second": {"r²SCAN+rVV10": [6.0, 8.9, 10.9], "rev-vdW-DF2": [7.5, 10.1, 11.9], "optB88-vdW": [3.1, 6.6, 8.9], "HSE06-D3(BJ)": [5.2, 8.3, 10.3], "ωB97M-V": [6.7, 9.5, 11.4], "spread": [4.4, 3.5, 3.0]}}}, "fastest_reaction_by_r²SCAN+rVV10_at_250_C": {"equation": "O–H* + Mo(NtBu)₂(NMe₂)₂ → O–Mo(NtBu)₂(NMe₂)* + HNMe₂", "doubts": ["Some of these results are doubtful; see the notes after them."], "sort": "exchange of its NMe₂ with the face's O–H", "reaction_energy_with_the_by_product_in_the_gas_eV": {"r²SCAN+rVV10": -1.48, "rev-vdW-DF2": -1.34, "optB88-vdW": -1.65, "HSE06-D3(BJ)": -1.62, "ωB97M-V": -1.53, "spread": "0.31 eV (21%)"}, "desorption_barrier_of_the_by_product_eV": {"r²SCAN+rVV10": 0.76, "rev-vdW-DF2": 0.64, "optB88-vdW": 0.73, "HSE06-D3(BJ)": 0.6, "ωB97M-V": 0.75, "spread": "0.16 eV (21%)"}, "vibrations": "calculated", "notes_on_the_results": {"doubts": ["No barrier was found on the path to its product, so its rate is an upper limit."]}}, "other_reactions": [{"equation": "O–H* + Mo(NtBu)₂(NMe₂)₂ → O–Mo(NtBu)(NHtBu)(NMe₂)₂*", "doubts": ["Some of these results are doubtful; see the notes after them."], "r²SCAN+rVV10": {"reaction_energy_eV": -1.75}, "notes_on_the_results": {"doubts": ["At 250 °C its product mostly falls back.", "Another proposed path, which might be lower, came to nothing in DFT."]}}]}}, "inhibitor_on_the_clean_surfaces": {"TiN(100)": {"cell": "1.16 nm², 104 atoms before the gas, 3×3 k-points and 540 eV", "whole_molecule": {"held_by": "1 bond between its O and the face's Ti and 1 bond between its C and the face's Ti", "shortest_distances_Å": {"its O to the face's Ti": 1.83, "its C to the face's Ti": 2.26}, "its_most_stretched_bond": "C–O, by 19%", "bader_charge_of_the_bound_molecule_e": -1.01, "binding_energy_eV": {"r²SCAN+rVV10": -1.59, "rev-vdW-DF2": -1.19, "optB88-vdW": -1.39, "spread": "0.40 eV (25%)"}, "vibrations": "calculated", "desorption": {"log10_prefactor_per_second_at_250_C": 18.6, "log10_rate_constant_per_second": {"r²SCAN+rVV10": [0.4, 3.9, 6.2], "rev-vdW-DF2": [5.1, 7.7, 9.4], "optB88-vdW": [2.8, 5.8, 7.9], "spread": [4.7, 3.8, 3.2]}}}, "fastest_reaction_by_r²SCAN+rVV10_at_250_C": {"equation": "butanal → C₄H₇O* + H*, by C–H scission, on the face's metal atoms", "doubts": ["Some of these results are doubtful; see the notes after them."], "sort": "scission of one of its C–H bonds on the face's metal atoms", "lengths_at_its_top_Å": {"C–H, parting": 1.64}, "bader_charge_of_the_gas's_atoms_at_its_end_e": -1.18, "vibrations": "calculated", "log10_prefactor_per_second_at_250_C": 13.5, "notes_on_the_results": {"doubts": ["By r²SCAN+rVV10 at 250 °C its H could return within a second, so its rate holds only if that H is carried off."]}}, "other_reactions": [{"equation": "butanal → C₄H₈O*, with new covalent bonds", "notes_on_the_results": {"doubts": ["At 250 °C its product mostly falls back."]}}, {"equation": "butanal → C₄H₇O* + H*, by C–H scission, with the H going to the face's N", "notes_on_the_results": {"doubts": ["At 250 °C its product mostly falls back."]}}]}, "SiO₂": {"cell": "1.45 nm², 101 atoms before the gas, 1×1 k-points and 540 eV", "whole_molecule": {"held_by": "2 hydrogen bonds between its O and the face's H", "shortest_distances_Å": {"its O to the face's H": 1.8}, "bader_charge_of_the_bound_molecule_e": 0.05, "binding_energy_eV": {"r²SCAN+rVV10": -1.19, "rev-vdW-DF2": -1.14, "optB88-vdW": -1.36, "HSE06-D3(BJ)": -1.23, "ωB97M-V": -1.19, "spread": "0.22 eV (18%)"}, "vibrations": "calculated", "desorption": {"log10_prefactor_per_second_at_250_C": 18.0, "log10_rate_constant_per_second": {"r²SCAN+rVV10": [5.1, 7.6, 9.2], "rev-vdW-DF2": [5.7, 8.1, 9.6], "optB88-vdW": [3.0, 5.9, 7.8], "HSE06-D3(BJ)": [4.6, 7.2, 8.9], "ωB97M-V": [5.1, 7.6, 9.2], "spread": [2.7, 2.2, 1.8]}}}, "fastest_reaction_by_r²SCAN+rVV10_at_250_C": {"equation": "O–H* + butanal → O–(butanal·H)*", "doubts": ["Some of these results are doubtful; see the notes after them."], "sort": "addition of the face's O–H across its C=O bond", "lengths_at_its_top_Å": {"O–H, parting": 1.63, "H–O, forming": 1.02, "C–O, forming": 2.07}, "bader_charge_of_the_gas's_atoms_at_its_end_e": -0.03, "vibrations": "calculated", "log10_prefactor_per_second_at_250_C": 12.4, "notes_on_the_results": {"doubts": ["By r²SCAN+rVV10 at 250 °C its product mostly falls back, so its rate rests on the assumed further step, and would be higher if that is quicker."]}}, "other_reactions": [{"equation": "butanal → C₄H₈O*, with new covalent bonds"}]}}, "inhibitor_layers": {"TiN(100)": {"form": "a layer of C₄H₇O from butanal, held by O–Ti bonds (butanal → C₄H₇O* + ½ H₂)", "molecules_in_the_cell": 10, "molecules_per_nm2": 5.6, "height_Å": 6.5, "bonds_to_the_face": {"O–Ti": {"for_each_molecule": 1.0, "mean_Å": 1.87}, "C–Ti": {"for_each_molecule": 0.2, "mean_Å": 2.59}}, "share_of_the_face_hidden_from_above": 0.99, "widest_opening_from_above_Å": 0.6, "widest_opening_with_one_missing_Å": 0.5, "energy_of_adding_the_first_eV": {"r²SCAN+rVV10": -1.5, "rev-vdW-DF2": -1.24, "optB88-vdW": -1.39, "spread": "0.26 eV (17%)"}, "loss_by_H₂": {"equation": "C₄H₇O* + H₂ → butanal + H*", "doubts": ["Some of these results are doubtful; see the notes after them."], "note": "In r²SCAN+rVV10 its top is crossed far faster than this, and the rate is set by the escape of what leaves.", "reaction_energy_with_the_by_product_adsorbed_eV": {"r²SCAN+rVV10": 0.52, "rev-vdW-DF2": 0.58, "optB88-vdW": 0.53, "spread": "0.06 eV (12%)"}, "reaction_energy_with_the_by_product_in_the_gas_eV": {"r²SCAN+rVV10": 1.76, "rev-vdW-DF2": 1.54, "optB88-vdW": 1.75, "spread": "0.22 eV (12%)"}, "vibrations": "calculated", "log10_rate_per_molecule_per_second": {"r²SCAN+rVV10": [-11.5, -7.4, -4.7], "rev-vdW-DF2": [-8.9, -5.3, -3.1], "optB88-vdW": [-11.4, -7.3, -4.7], "spread": [2.6, 2.1, 1.6]}, "notes_on_the_results": {"doubts": ["The layer is crowded, in that its weakest molecule gains 0.4 eV less than a lone one in r²SCAN+rVV10. Any one molecule's loss can relieve that, so a fast loss may only thin the layer."]}}}, "SiO₂": {"no_layer": "No layer was built, since by r²SCAN+rVV10 the whole molecule leaves within a second even at 100 °C, and no reaction that was found would leave a lasting product within an hour at 1 kPa and up to 400 °C."}}, "precursor_on_a_full_layer": {"TiN(100)": {"cell": "1.78 nm², with 280 atoms in the slab and its layer, 2×2 k-points and a cutoff of 540 eV", "not_searched": ["The clean face's reaction Mo(NtBu)₂(NMe₂)₂ → C₁₂H₂₉MoN₄* + H*, by C–H scission, with the H going to the face's N wasn't searched here."], "whole_molecule": {"held_by": "no bond or hydrogen bond, going by distances", "shortest_distances_Å": {"its C to an inhibitor's H": 2.62}, "height_of_its_Mo_above_the_undisturbed_layer's_highest_heavy_atom_Å": 2.6, "bader_charge_of_the_bound_molecule_e": 0.01, "binding_energy_eV": {"r²SCAN+rVV10": -0.67, "rev-vdW-DF2": -0.59, "optB88-vdW": -1.01, "spread": "0.42 eV (63%)"}, "vibrations": "estimated", "desorption": {"log10_rate_constant_per_second": {"r²SCAN+rVV10": ["at once", "at once", "at once"], "rev-vdW-DF2": ["at once", "at once", "at once"], "optB88-vdW": [9.1, 11.1, 12.5]}}}}}, "precursor_on_a_layer_with_one_molecule_missing": {"TiN(100)": {"cell": "1.78 nm², with 268 atoms in the slab and its layer, 2×2 k-points and a cutoff of 540 eV", "not_searched": ["The clean face's reaction Mo(NtBu)₂(NMe₂)₂ → C₁₂H₂₉MoN₄* + H*, by C–H scission, with the H going to the face's N wasn't searched here."], "whole_molecule": {"held_by": "no bond or hydrogen bond, going by distances", "shortest_distances_Å": {"its Mo to an inhibitor's H": 3.34}, "height_of_its_Mo_above_the_undisturbed_layer's_highest_heavy_atom_Å": 2.3, "bader_charge_of_the_bound_molecule_e": 0.01, "binding_energy_eV": {"r²SCAN+rVV10": -0.83, "rev-vdW-DF2": -0.66, "optB88-vdW": -1.08, "spread": "0.42 eV (51%)"}, "vibrations": "estimated", "desorption": {"log10_prefactor_per_second_at_250_C": 19.7, "log10_rate_constant_per_second": {"r²SCAN+rVV10": [11.1, 12.8, "at once"], "rev-vdW-DF2": ["at once", "at once", "at once"], "optB88-vdW": [8.2, 10.4, 11.9]}}}, "fastest_reaction_by_r²SCAN+rVV10_at_250_C": {"equation": "Mo(NtBu)₂(NMe₂)₂ → Mo(NtBu)₂(NMe₂)* + NMe₂*", "doubts": ["Some of these results are doubtful; see the notes after them."], "sort": "scission of its Mo–NMe₂ bond", "lengths_at_its_top_Å": {"Mo–N, parting": 2.85}, "reaction_energy_eV": {"r²SCAN+rVV10": 0.19, "rev-vdW-DF2": 0.69, "optB88-vdW": 0.11, "spread": "0.58 eV (305%)"}, "vibrations": "estimated", "log10_prefactor_per_second_at_250_C": 9.2, "notes_on_the_results": {"doubts": ["Its saddle wasn't followed down to the reactants and the products.", "Its product has a MoC₁₀H₂₄N₃ with no bond to the face or the layer. Whether that would stay wasn't calculated."]}}, "other_reactions": [{"equation": "[C₄H₇O]* + Mo(NtBu)₂(NMe₂)₂ → NMe₂* + [C₄H₇O]Mo(NtBu)₂(NMe₂)*, where the inhibitor's group is in square brackets", "doubts": ["Some of these results are doubtful; see the notes after them."], "r²SCAN+rVV10": {"reaction_energy_eV": -0.17}, "notes_on_the_results": {"doubts": ["Its saddle wasn't followed down to the reactants and the products.", "Its product is a neutral MoC₁₄H₃₁N₃O with no bond to the face or the layer, which could desorb. That wasn't calculated, so its rate isn't that of anything's staying, and leaves out any escape before that product falls back.", "Other bonds changed too, or an inhibitor was pushed up, and the energies include that."]}}]}}, "comparison": {"about": "These are calculated steps on ideal slabs, and no forecast of whether or where a film grows, even where the methods agree. A rule that we built on such steps called 22 of 50 published cases of selective deposition rightly (44%), where always saying “no selectivity” gets 25. What follows comes from the same states as the rates above. The precursor's uptake is how often an empty site gains it for at least a second. Where the bound molecule stays that long, every collision is assumed to count, less any that a calculated saddle before that state turns back. Otherwise it's the collisions times the chance of its likeliest reaction that leaves its central atom there. It has a range where a product can fall back or carry that atom off, or where the whole molecule, if it ignored its neighbours, would fill most sites but leaves within a second, as the further step that uses that state up takes a second or no time. Where r²SCAN+rVV10 has a by-product leave within that second, its calculated exit is the further step, and gives no range. By our own criterion the inhibitor stays where a lone molecule takes the layer's form within 100 s at 100 Pa, and then can't return to the gas within a second. A form that loses an H to a metal, or an acidic one to a bare metallic nitride's N or a metal's adsorbed O (whose hop to the metal is assumed), stays instead unless it's over 0.2 eV uphill in free energy, with that H adsorbed or gone as H₂ at 0.1 Pa, and always where we lack the H's energy. The layer is then taken to be complete, unless heat removes one of its molecules, or takes one over the top of a scission on a metal (other than a β hydrogen's), within a second, which may only thin it, and the precursor then has no rate. Nor has it where a form that wouldn't last crosses such a top, or loses one of two fragments other than H, sooner than it returns to the gas. Otherwise, where no form stays the surface is taken to be clean, though a few molecules may still break there, and where only another form does, whose layer wasn't calculated, the precursor has no rate. A layer is full by our own cut-off on what a further molecule gains, and a missing molecule's site is as it was before the inhibitor came. Further bonds, cross-links and reactions of a molecule's leftover ligands are left out, and only a few sorts of loss were searched. A form that has given off a by-product is assumed not to return, though on a hydroxylated oxide it might, by taking a neighbouring OH's proton.", "the_inhibitor's_fate": {"TiN(100)": {"note": "These leave out its decomposition, which has no calculated rate.", "r²SCAN+rVV10": ["stays unless it decomposes", "stays unless it decomposes", "stays unless it decomposes"], "rev-vdW-DF2": ["stays unless it decomposes", "stays unless it decomposes", "stays unless it decomposes"], "optB88-vdW": ["stays unless it decomposes", "stays unless it decomposes", "stays unless it decomposes"]}, "SiO₂": {"r²SCAN+rVV10": ["reacts too slowly to stay", "reacts too slowly to stay", "reacts too slowly to stay"], "rev-vdW-DF2": ["reacts too slowly to stay", "reacts too slowly to stay", "reacts too slowly to stay"], "optB88-vdW": ["reacts too slowly to stay", "reacts too slowly to stay", "reacts too slowly to stay"], "HSE06-D3(BJ)": ["reacts too slowly to stay", "reacts too slowly to stay", "reacts too slowly to stay"], "ωB97M-V": ["reacts too slowly to stay", "reacts too slowly to stay", "reacts too slowly to stay"]}}, "log10_of_the_precursor's_uptake_on_TiN(100)_over_that_on_SiO₂": {"without the inhibitor": {"r²SCAN+rVV10": [0.0, 0.0, 0.0], "rev-vdW-DF2": [0.0, 0.0, 0.0], "optB88-vdW": [0.0, 0.0, 0.0], "spread": [0.0, 0.0, 0.0]}}, "at_250_C": {"the inhibitor": "By r²SCAN+rVV10, on TiN(100) the inhibitor stays unless it decomposes, and on SiO₂ it reacts too slowly to stay. On TiN(100) the layer's form lasts only if the H that it loses is carried off. On TiN(100) no rate is given for the layer's loss by heat.", "without the inhibitor": "By r²SCAN+rVV10, on TiN(100) the precursor binds by 4.4 eV and stays, and is assumed to be taken up at every collision, which is an upper limit, as any barrier on its way in is left out. On SiO₂ the precursor is taken up by reacting (O–H* + Mo(NtBu)₂(NMe₂)₂ → O–Mo(NtBu)₂(NMe₂)* + HNMe₂), at about 10^4 s⁻¹. On SiO₂ DFT didn't search for a barrier on the way to that path's start, so the rate may be too high. Its calculated uptake is within tenfold on the two by all 3 methods. It's over 1 s⁻¹ on both by all 3 methods."}}}